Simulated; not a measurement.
{"material": "amorphous Al₀.₈La₀.₂O₁.₅ on GaN", "family": "amorphous insulators on GaN and silicon carbide", "design": {"channel": "GaN", "host": "Al", "guest": "La", "share": 0.2, "nitrogen": 0}, "what": "one periodic stack of amorphous Al₀.₈La₀.₂O₁.₅ and GaN(0001), with two interfaces", "formula": "Al40Ga120La10H18N120O84", "method": "Quenched from the melt with the learned potential PET-MAD, and partly relaxed in r²SCAN with the channel's inner planes held. The barriers use this stack's line-up, HSE06 edges for the channel, and dielectric-dependent PBE0 edges for the vibrating glass. The channel is two mirrored halves, whose backs are capped with hydrogen and face each other across a gap.", "check_against_measurements": {"summary": "Barriers for holes were compared with 18 photoemission values from three groups, mostly of simple oxides on GaN. A change of insulator within one group's values was 0.63 eV off, against 1.03 eV for predicting no change, but among the metal oxides alone it was hardly better than predicting no change. Barriers for electrons failed the same check (1.6 eV off, no better than no change), and oxynitrides, the interface's own dipole and the other properties are unchecked.", "properties": {"barrier for holes": {"bar": "missed, with an error in a change of 0.63 eV, where 0.5 was allowed and predicting no change gives 1.03", "least_change_taken_as_resolved": "0.65 eV"}}, "failed": {"barrier for electrons": "an error in a change of 1.63 eV, against a bar of 0.50 and 1.60 for predicting no change"}}, "known_limit": "Against 12 measured cases on GaN and SiC, ten of this method's conduction edges were within about 0.8 eV, as often high as low. MgO's was about 3 eV too low, and that of an oxide of Al and Ti 1.5 eV too high. So a change in the barrier for electrons between insulators was no better than predicting none.", "caveats": ["By our own rule, a cell is partly crystallised if its cations' strongest Bragg peak is over half a perfect crystal's. Glassy ones have 0.15 to 0.4 of it, and some lie between.", "The hybrid's gaps of these glasses can miss those of real films by about 2 eV either way. Silica's is 9.9 eV against a measured 8.9 (Afanas'ev and Stesmans, 2000), and MgO's barriers on GaN are 2.3 eV for holes and 0.1 for electrons, against a measured 1.2 and 2.8 (Supardan and colleagues, 2019)."], "against_photoemission": "This very pair wasn't compared. In the check's Al₂O₃ on GaN, the insulator's conduction edge over the channel's valence edge is 0.13 eV above the median of 3 series of measurements (whose values span 0.8 eV), and the barrier for holes is within 0.1 eV of the median of 2 series of measurements (whose values span 0.8 eV). This design may miss by another amount.", "quench_ps": 13.8, "partly_crystallised": false, "strongest_bragg_peak_of_the_cations": 0.177, "barriers_ev": {"electrons": 2.075, "holes": 1.495}, "r2scan_gap_at_one_k_point_ev": 1.88, "largest_force_left_ev_angstrom": 0.091, "structure_from_learned_potential": {"lattice_angstrom": [[9.567, 5.524, 0.0], [-9.567, 5.524, 0.0], [0.0, 0.0, 47.386]], "sites_fractional": [["Ga", 0.002, 0.4998, 0.5914], ["Ga", 0.1598, 0.8245, 0.5934], ["Ga", 0.0049, 0.0108, 0.5917], ["Ga", 0.1711, 0.3393, 0.5891], ["Ga", 0.3352, 0.6729, 0.5923], ["Ga", 0.3418, 0.1722, 0.5896], ["Ga", 0.5009, 0.5033, 0.592], ["Ga", 0.6688, 0.8342, 0.5922], ["Ga", 0.5008, 0.9999, 0.5911], ["Ga", 0.6726, 0.3333, 0.5967], ["Ga", 0.8325, 0.6662, 0.5923], ["Ga", 0.8354, 0.168, 0.5917], ["N", 0.1668, 0.6649, 0.5778], ["N", 0.3297, 0.9945, 0.5793], ["N", 0.1732, 0.1726, 0.577], ["N", 0.337, 0.5062, 0.5776], ["N", 0.5031, 0.8345, 0.5781], ["N", 0.5129, 0.3411, 0.5795], ["N", 0.669, 0.6691, 0.5788], ["N", 0.8351, 0.0024, 0.5785], ["N", 0.6688, 0.1703, 0.5796], ["N", 0.832, 0.4985, 0.5793], ["N", 0.9997, 0.8379, 0.58], ["N", 0.999, 0.3322, 0.578], ["Ga", 0.1669, 0.6664, 0.5371], ["Ga", 0.3322, 0.9982, 0.5376], ["Ga", 0.1673, 0.1672, 0.5365], ["Ga", 0.3343, 0.5015, 0.5369], ["Ga", 0.5003, 0.8329, 0.5372], ["Ga", 0.5033, 0.3354, 0.5378], ["Ga", 0.6671, 0.6671, 0.5375], ["Ga", 0.8334, 0.0002, 0.5373], ["Ga", 0.6671, 0.1682, 0.5377], ["Ga", 0.8321, 0.4989, 0.5379], ["Ga", 0.0002, 0.8339, 0.5379], ["Ga", 0.9995, 0.3332, 0.5369], ["N", 0.0, 0.5, 0.5238], ["N", 0.1667, 0.8333, 0.5238], ["N", 0.0, 0.0, 0.5238], ["N", 0.1667, 0.3333, 0.5238], ["N", 0.3333, 0.6667, 0.5238], ["N", 0.3333, 0.1667, 0.5238], ["N", 0.5, 0.5, 0.5238], ["N", 0.6667, 0.8333, 0.5238], ["N", 0.5, 0.0, 0.5238], ["N", 0.6667, 0.3333, 0.5238], ["N", 0.8333, 0.6667, 0.5238], ["N", 0.8333, 0.1667, 0.5238], ["Ga", 0.0, 0.5, 0.4825], ["Ga", 0.1667, 0.8333, 0.4825], ["Ga", 0.0, 0.0, 0.4825], ["Ga", 0.1667, 0.3333, 0.4825], ["Ga", 0.3333, 0.6667, 0.4825], ["Ga", 0.3333, 0.1667, 0.4825], ["Ga", 0.5, 0.5, 0.4825], ["Ga", 0.6667, 0.8333, 0.4825], ["Ga", 0.5, 0.0, 0.4825], ["Ga", 0.6667, 0.3333, 0.4825], ["Ga", 0.8333, 0.6667, 0.4825], ["Ga", 0.8333, 0.1667, 0.4825], ["N", 0.1667, 0.6667, 0.469], ["N", 0.3333, 1.0, 0.469], ["N", 0.1667, 0.1667, 0.469], ["N", 0.3333, 0.5, 0.469], ["N", 0.5, 0.8333, 0.469], ["N", 0.5, 0.3333, 0.469], ["N", 0.6667, 0.6667, 0.469], ["N", 0.8333, 1.0, 0.469], ["N", 0.6667, 0.1667, 0.469], ["N", 0.8333, 0.5, 0.469], ["N", 0.0, 0.8333, 0.469], ["N", 1.0, 0.3333, 0.469], ["Ga", 0.1667, 0.6667, 0.4277], ["Ga", 0.3333, 1.0, 0.4277], ["Ga", 0.1667, 0.1667, 0.4277], ["Ga", 0.3333, 0.5, 0.4277], ["Ga", 0.5, 0.8333, 0.4277], ["Ga", 0.5, 0.3333, 0.4277], ["Ga", 0.6667, 0.6667, 0.4277], ["Ga", 0.8333, 1.0, 0.4277], ["Ga", 0.6667, 0.1667, 0.4277], ["Ga", 0.8333, 0.5, 0.4277], ["Ga", 0.0, 0.8333, 0.4277], ["Ga", 1.0, 0.3333, 0.4277], ["N", 0.0, 0.5, 0.4142], ["N", 0.1667, 0.8333, 0.4142], ["N", 0.0, 0.0, 0.4142], ["N", 0.1667, 0.3333, 0.4142], ["N", 0.3333, 0.6667, 0.4142], ["N", 0.3333, 0.1667, 0.4142], ["N", 0.5, 0.5, 0.4142], ["N", 0.6667, 0.8333, 0.4142], ["N", 0.5, 0.0, 0.4142], ["N", 0.6667, 0.3333, 0.4142], ["N", 0.8333, 0.6667, 0.4142], ["N", 0.8333, 0.1667, 0.4142], ["Ga", 0.0, 0.5, 0.3729], ["Ga", 0.1667, 0.8333, 0.3729], ["Ga", 0.0, 0.0, 0.3729], ["Ga", 0.1667, 0.3333, 0.3729], ["Ga", 0.3333, 0.6667, 0.3729], ["Ga", 0.3333, 0.1667, 0.3729], ["Ga", 0.5, 0.5, 0.3729], ["Ga", 0.6667, 0.8333, 0.3729], ["Ga", 0.5, 0.0, 0.3729], ["Ga", 0.6667, 0.3333, 0.3729], ["Ga", 0.8333, 0.6667, 0.3729], ["Ga", 0.8333, 0.1667, 0.3729], ["N", 0.1667, 0.6667, 0.3594], ["N", 0.3333, 1.0, 0.3594], ["N", 0.1667, 0.1667, 0.3594], ["N", 0.3333, 0.5, 0.3594], ["N", 0.5, 0.8333, 0.3594], ["N", 0.5, 0.3333, 0.3594], ["N", 0.6667, 0.6667, 0.3594], ["N", 0.8333, 1.0, 0.3594], ["N", 0.6667, 0.1667, 0.3594], ["N", 0.8333, 0.5, 0.3594], ["N", 0.0, 0.8333, 0.3594], ["N", 1.0, 0.3333, 0.3594], ["H", 0.3333, 1.0, 0.3378], ["H", 0.1667, 0.1667, 0.3378], ["H", 0.3333, 0.5, 0.3378], ["H", 0.5, 0.8333, 0.3378], ["H", 0.6667, 0.6667, 0.3378], ["H", 0.6667, 0.1667, 0.3378], ["H", 0.8333, 0.5, 0.3378], ["H", 0.0, 0.8333, 0.3378], ["H", 1.0, 0.3333, 0.3378], ["Ga", 0.0023, 0.4968, 0.9999], ["Ga", 0.168, 0.8327, 0.0073], ["Ga", 0.0025, 0.0018, 0.0007], ["Ga", 0.1637, 0.3264, 0.9989], ["Ga", 0.3303, 0.6594, 0.001], ["Ga", 0.3442, 0.1699, 0.9952], ["Ga", 0.5039, 0.4984, 0.9994], ["Ga", 0.6715, 0.8325, 0.9993], ["Ga", 0.5033, 0.997, 0.0009], ["Ga", 0.6695, 0.3337, 0.0023], ["Ga", 0.8328, 0.6618, 0.0008], ["Ga", 0.8324, 0.1643, 0.0008], ["N", 0.1656, 0.6642, 0.0144], ["N", 0.3359, 0.9997, 0.0129], ["N", 0.1748, 0.1664, 0.0121], ["N", 0.3313, 0.493, 0.0129], ["N", 0.499, 0.8265, 0.0132], ["N", 0.5024, 0.3315, 0.0138], ["N", 0.67, 0.6665, 0.014], ["N", 0.8346, 0.9999, 0.0143], ["N", 0.6674, 0.1647, 0.0147], ["N", 0.8387, 0.4999, 0.0147], ["N", 0.0003, 0.833, 0.0135], ["N", 0.0004, 0.3311, 0.0138], ["Ga", 0.1664, 0.6647, 0.0559], ["Ga", 0.3358, 0.003, 0.055], ["Ga", 0.169, 0.1675, 0.0538], ["Ga", 0.3332, 0.4982, 0.0543], ["Ga", 0.5004, 0.8323, 0.0545], ["Ga", 0.4997, 0.333, 0.0545], ["Ga", 0.6665, 0.6666, 0.0547], ["Ga", 0.8329, 0.9998, 0.055], ["Ga", 0.6674, 0.1667, 0.0553], ["Ga", 0.8342, 0.5, 0.0553], ["Ga", 0.9982, 0.8333, 0.0555], ["Ga", 0.0001, 0.3328, 0.0548], ["N", 0.0, 0.5, 0.0683], ["N", 0.1667, 0.8333, 0.0683], ["N", 0.0, 0.0, 0.0683], ["N", 0.1667, 0.3333, 0.0683], ["N", 0.3333, 0.6667, 0.0683], ["N", 0.3333, 0.1667, 0.0683], ["N", 0.5, 0.5, 0.0683], ["N", 0.6667, 0.8333, 0.0683], ["N", 0.5, 0.0, 0.0683], ["N", 0.6667, 0.3333, 0.0683], ["N", 0.8333, 0.6667, 0.0683], ["N", 0.8333, 0.1667, 0.0683], ["Ga", 0.0, 0.5, 0.1096], ["Ga", 0.1667, 0.8333, 0.1096], ["Ga", 0.0, 0.0, 0.1096], ["Ga", 0.1667, 0.3333, 0.1096], ["Ga", 0.3333, 0.6667, 0.1096], ["Ga", 0.3333, 0.1667, 0.1096], ["Ga", 0.5, 0.5, 0.1096], ["Ga", 0.6667, 0.8333, 0.1096], ["Ga", 0.5, 0.0, 0.1096], ["Ga", 0.6667, 0.3333, 0.1096], ["Ga", 0.8333, 0.6667, 0.1096], ["Ga", 0.8333, 0.1667, 0.1096], ["N", 0.1667, 0.6667, 0.1231], ["N", 0.3333, 1.0, 0.1231], ["N", 0.1667, 0.1667, 0.1231], ["N", 0.3333, 0.5, 0.1231], ["N", 0.5, 0.8333, 0.1231], ["N", 0.5, 0.3333, 0.1231], ["N", 0.6667, 0.6667, 0.1231], ["N", 0.8333, 1.0, 0.1231], ["N", 0.6667, 0.1667, 0.1231], ["N", 0.8333, 0.5, 0.1231], ["N", 0.0, 0.8333, 0.1231], ["N", 1.0, 0.3333, 0.1231], ["Ga", 0.1667, 0.6667, 0.1644], ["Ga", 0.3333, 1.0, 0.1644], ["Ga", 0.1667, 0.1667, 0.1644], ["Ga", 0.3333, 0.5, 0.1644], ["Ga", 0.5, 0.8333, 0.1644], ["Ga", 0.5, 0.3333, 0.1644], ["Ga", 0.6667, 0.6667, 0.1644], ["Ga", 0.8333, 1.0, 0.1644], ["Ga", 0.6667, 0.1667, 0.1644], ["Ga", 0.8333, 0.5, 0.1644], ["Ga", 0.0, 0.8333, 0.1644], ["Ga", 1.0, 0.3333, 0.1644], ["N", 0.0, 0.5, 0.1779], ["N", 0.1667, 0.8333, 0.1779], ["N", 0.0, 0.0, 0.1779], ["N", 0.1667, 0.3333, 0.1779], ["N", 0.3333, 0.6667, 0.1779], ["N", 0.3333, 0.1667, 0.1779], ["N", 0.5, 0.5, 0.1779], ["N", 0.6667, 0.8333, 0.1779], ["N", 0.5, 0.0, 0.1779], ["N", 0.6667, 0.3333, 0.1779], ["N", 0.8333, 0.6667, 0.1779], ["N", 0.8333, 0.1667, 0.1779], ["Ga", 0.0, 0.5, 0.2192], ["Ga", 0.1667, 0.8333, 0.2192], ["Ga", 0.0, 0.0, 0.2192], ["Ga", 0.1667, 0.3333, 0.2192], ["Ga", 0.3333, 0.6667, 0.2192], ["Ga", 0.3333, 0.1667, 0.2192], ["Ga", 0.5, 0.5, 0.2192], ["Ga", 0.6667, 0.8333, 0.2192], ["Ga", 0.5, 0.0, 0.2192], ["Ga", 0.6667, 0.3333, 0.2192], ["Ga", 0.8333, 0.6667, 0.2192], ["Ga", 0.8333, 0.1667, 0.2192], ["N", 0.1667, 0.6667, 0.2327], ["N", 0.3333, 1.0, 0.2327], ["N", 0.1667, 0.1667, 0.2327], ["N", 0.3333, 0.5, 0.2327], ["N", 0.5, 0.8333, 0.2327], ["N", 0.5, 0.3333, 0.2327], ["N", 0.6667, 0.6667, 0.2327], ["N", 0.8333, 1.0, 0.2327], ["N", 0.6667, 0.1667, 0.2327], ["N", 0.8333, 0.5, 0.2327], ["N", 0.0, 0.8333, 0.2327], ["N", 1.0, 0.3333, 0.2327], ["H", 0.3333, 1.0, 0.2543], ["H", 0.1667, 0.1667, 0.2543], ["H", 0.3333, 0.5, 0.2543], ["H", 0.5, 0.8333, 0.2543], ["H", 0.6667, 0.6667, 0.2543], ["H", 0.6667, 0.1667, 0.2543], ["H", 0.8333, 0.5, 0.2543], ["H", 0.0, 0.8333, 0.2543], ["H", 1.0, 0.3333, 0.2543], ["La", 0.6738, 0.6708, 0.663], ["O", 0.9681, 0.5789, 0.8646], ["Al", 0.9261, 0.8425, 0.8548], ["O", 0.4925, 0.556, 0.8148], ["La", 0.2505, 0.0076, 0.8163], ["Al", 0.9656, 0.6358, 0.6474], ["O", 0.3218, 0.2569, 0.7135], ["O", 0.8385, 0.1629, 0.6329], ["O", 0.3811, 0.2903, 0.7889], ["O", 0.362, 0.1917, 0.6273], ["O", 0.6664, 0.6813, 0.7747], ["O", 0.0888, 0.6127, 0.805], ["O", 0.4288, 0.9726, 0.7203], ["Al", 0.352, 0.1, 0.7142], ["O", 0.17, 0.3758, 0.6277], ["O", 0.1934, 0.3055, 0.7513], ["Al", 0.0157, 0.0937, 0.8801], ["O", 0.9664, 0.7378, 0.6808], ["O", 0.439, 0.7765, 0.8898], ["Al", 0.0913, 0.3346, 0.7742], ["O", 0.7303, 0.0288, 0.7304], ["Al", 0.4484, 0.1861, 0.9241], ["O", 0.5308, 0.1526, 0.8161], ["Al", 0.3742, 0.8078, 0.8594], ["O", 0.189, 0.4023, 0.8068], ["Al", 0.5365, 0.9956, 0.8105], ["O", 0.5216, 0.9937, 0.6294], ["O", 0.8248, 0.6475, 0.6315], ["La", 0.4844, 0.8018, 0.9359], ["O", 0.2492, 0.642, 0.8445], ["O", 0.8904, 0.9886, 0.8533], ["O", 0.6058, 0.1846, 0.9187], ["La", 0.8855, 0.9837, 0.8025], ["O", 0.1224, 0.1284, 0.8132], ["O", 0.1528, 0.908, 0.7737], ["O", 0.4713, 0.3507, 0.9089], ["O", 0.7397, 0.27, 0.757], ["O", 0.931, 0.0681, 0.913], ["O", 0.134, 0.2691, 0.8756], ["O", 0.6105, 0.9633, 0.6779], ["O", 0.1727, 0.6555, 0.7041], ["O", 0.9832, 0.3016, 0.674], ["O", 0.9089, 0.9552, 0.6906], ["Al", 0.1946, 0.9165, 0.8907], ["Al", 0.6746, 0.1689, 0.9493], ["O", 0.3101, 0.4743, 0.9247], ["O", 0.7717, 0.7535, 0.8288], ["Al", 0.0418, 0.8768, 0.7462], ["O", 0.1606, 0.9635, 0.7173], ["O", 0.9104, 0.9188, 0.7501], ["Al", 0.9712, 0.1442, 0.9466], ["O", 0.6814, 0.8333, 0.961], ["La", 0.1488, 0.4256, 0.7104], ["Al", 0.0368, 0.5927, 0.9], ["Al", 0.873, 0.3537, 0.6548], ["O", 0.1171, 0.4935, 0.9067], ["Al", 0.5752, 0.2694, 0.6692], ["La", 0.8397, 0.8098, 0.9316], ["O", 0.2939, 0.6385, 0.9628], ["Al", 0.2076, 0.1162, 0.6448], ["O", 0.9918, 0.6943, 0.7387], ["Al", 0.6704, 0.6067, 0.8089], ["O", 0.856, 0.5142, 0.9123], ["O", 0.5286, 0.5018, 0.9626], ["O", 0.4623, 0.4988, 0.7483], ["O", 0.7106, 0.4861, 0.7375], ["Al", 0.4731, 0.5968, 0.7797], ["Al", 0.4783, 0.4939, 0.9285], ["La", 0.8913, 0.5051, 0.7741], ["Al", 0.3675, 0.3504, 0.6823], ["O", 0.4842, 0.5322, 0.6299], ["O", 0.3503, 0.6502, 0.7805], ["Al", 0.2332, 0.4332, 0.8902], ["O", 0.6711, 0.0061, 0.7894], ["O", 0.9897, 0.0099, 0.9627], ["Al", 0.358, 0.3078, 0.7504], ["Al", 0.0444, 0.9199, 0.6867], ["O", 0.1956, 0.235, 0.6677], ["Al", 0.0425, 0.2248, 0.6484], ["O", 0.9271, 0.191, 0.7783], ["O", 0.393, 0.49, 0.8713], ["O", 0.9057, 0.4968, 0.6789], ["O", 0.1196, 0.7638, 0.9108], ["O", 0.7206, 0.3377, 0.9647], ["La", 0.329, 0.8716, 0.6615], ["Al", 0.0961, 0.6922, 0.8394], ["La", 0.2745, 0.7962, 0.7546], ["O", 0.0631, 0.4581, 0.7552], ["Al", 0.8052, 0.9143, 0.7211], ["O", 0.6607, 0.2342, 0.7009], ["O", 0.4164, 0.1213, 0.6787], ["Al", 0.4641, 0.3763, 0.872], ["O", 0.9699, 0.4871, 0.6296], ["O", 0.6841, 0.4571, 0.8033], ["O", 0.0107, 0.4997, 0.9598], ["O", 0.3822, 0.1706, 0.9587], ["O", 0.0434, 0.0816, 0.6288], ["O", 0.8272, 0.7246, 0.8823], ["Al", 0.7626, 0.1273, 0.7631], ["Al", 0.0024, 0.6338, 0.7039], ["Al", 0.2326, 0.5813, 0.8098], ["O", 0.6936, 0.3069, 0.6403], ["O", 0.5272, 0.8929, 0.8397], ["O", 0.3915, 0.2786, 0.8401], ["O", 0.5472, 0.4107, 0.6762], ["O", 0.4607, 0.2106, 0.7437], ["O", 0.6885, 0.8556, 0.6314], ["Al", 0.2674, 0.298, 0.8169], ["O", 0.6849, 0.7305, 0.715], ["Al", 0.3272, 0.5219, 0.6421], ["O", 0.3696, 0.9014, 0.7951], ["Al", 0.1677, 0.4842, 0.9439], ["La", 0.5906, 0.7124, 0.8655], ["Al", 0.646, 0.6015, 0.7404], ["Al", 0.8516, 0.4951, 0.9493], ["Al", 0.6374, 0.3046, 0.7337], ["O", 0.3353, 0.0648, 0.9008], ["O", 0.3491, 0.5034, 0.6791], ["O", 0.8553, 0.6462, 0.9626], ["O", 0.2441, 0.8568, 0.8583], ["Al", 0.6059, 0.0487, 0.7077], ["O", 0.6411, 0.4711, 0.8622], ["O", 0.8269, 0.1596, 0.9603], ["Al", 0.5236, 0.3043, 0.8122], ["O", 0.5964, 0.6649, 0.9141], ["O", 0.1109, 0.3117, 0.9599], ["O", 0.0261, 0.8037, 0.8302], ["Al", 0.8013, 0.5536, 0.879], ["O", 0.0722, 0.9638, 0.8783], ["O", 0.1277, 0.7625, 0.6307], ["O", 0.3338, 0.6762, 0.6319], ["O", 0.1678, 0.9655, 0.6611], ["Al", 0.6737, 0.999, 0.6436], ["O", 0.5393, 0.0084, 0.9633]]}, "structure_after_r2scan": {"lattice_angstrom": [[9.567, 5.524, 0.0], [-9.567, 5.524, 0.0], [0.0, 0.0, 47.386]], "sites_fractional": [["Ga", 0.0007, 0.4991, 0.5916], ["Ga", 0.1585, 0.8239, 0.5935], ["Ga", 0.0032, 0.0102, 0.5915], ["Ga", 0.1693, 0.3387, 0.5892], ["Ga", 0.334, 0.6726, 0.5924], ["Ga", 0.3404, 0.1719, 0.5897], ["Ga", 0.4994, 0.5026, 0.592], ["Ga", 0.667, 0.8331, 0.5923], ["Ga", 0.4994, 0.9996, 0.5913], ["Ga", 0.6714, 0.3331, 0.5966], ["Ga", 0.8313, 0.6657, 0.5922], ["Ga", 0.8333, 0.1666, 0.5917], ["N", 0.1655, 0.6642, 0.5779], ["N", 0.3287, 0.9945, 0.5794], ["N", 0.1721, 0.1726, 0.577], ["N", 0.3355, 0.5057, 0.5776], ["N", 0.5018, 0.8341, 0.5781], ["N", 0.5114, 0.3406, 0.5794], ["N", 0.6677, 0.6684, 0.5788], ["N", 0.8333, 0.0013, 0.5783], ["N", 0.6674, 0.1699, 0.5795], ["N", 0.8315, 0.4984, 0.5792], ["N", 0.9987, 0.8375, 0.5799], ["N", 0.9973, 0.3316, 0.578], ["Ga", 0.1668, 0.6663, 0.5372], ["Ga", 0.3321, 0.9981, 0.5377], ["Ga", 0.1673, 0.1674, 0.5365], ["Ga", 0.3341, 0.5015, 0.537], ["Ga", 0.5001, 0.8329, 0.5373], ["Ga", 0.5034, 0.3355, 0.5379], ["Ga", 0.667, 0.6671, 0.5376], ["Ga", 0.8332, 0.0001, 0.5373], ["Ga", 0.667, 0.1682, 0.5378], ["Ga", 0.832, 0.4988, 0.538], ["Ga", 0.0001, 0.8339, 0.538], ["Ga", 0.9992, 0.3332, 0.537], ["N", 0.0, 0.5, 0.5238], ["N", 0.1667, 0.8333, 0.5238], ["N", 0.0, 0.0, 0.5238], ["N", 0.1667, 0.3333, 0.5238], ["N", 0.3333, 0.6667, 0.5238], ["N", 0.3333, 0.1667, 0.5238], ["N", 0.5, 0.5, 0.5238], ["N", 0.6667, 0.8333, 0.5238], ["N", 0.5, 0.0, 0.5238], ["N", 0.6667, 0.3333, 0.5238], ["N", 0.8333, 0.6667, 0.5238], ["N", 0.8333, 0.1667, 0.5238], ["Ga", 0.0, 0.5, 0.4825], ["Ga", 0.1667, 0.8333, 0.4825], ["Ga", 0.0, 0.0, 0.4825], ["Ga", 0.1667, 0.3333, 0.4825], ["Ga", 0.3333, 0.6667, 0.4825], ["Ga", 0.3333, 0.1667, 0.4825], ["Ga", 0.5, 0.5, 0.4825], ["Ga", 0.6667, 0.8333, 0.4825], ["Ga", 0.5, 0.0, 0.4825], ["Ga", 0.6667, 0.3333, 0.4825], ["Ga", 0.8333, 0.6667, 0.4825], ["Ga", 0.8333, 0.1667, 0.4825], ["N", 0.1667, 0.6667, 0.469], ["N", 0.3333, 1.0, 0.469], ["N", 0.1667, 0.1667, 0.469], ["N", 0.3333, 0.5, 0.469], ["N", 0.5, 0.8333, 0.469], ["N", 0.5, 0.3333, 0.469], ["N", 0.6667, 0.6667, 0.469], ["N", 0.8333, 1.0, 0.469], ["N", 0.6667, 0.1667, 0.469], ["N", 0.8333, 0.5, 0.469], ["N", 0.0, 0.8333, 0.469], ["N", 1.0, 0.3333, 0.469], ["Ga", 0.1667, 0.6667, 0.4277], ["Ga", 0.3333, 1.0, 0.4277], ["Ga", 0.1667, 0.1667, 0.4277], ["Ga", 0.3333, 0.5, 0.4277], ["Ga", 0.5, 0.8333, 0.4277], ["Ga", 0.5, 0.3333, 0.4277], ["Ga", 0.6667, 0.6667, 0.4277], ["Ga", 0.8333, 1.0, 0.4277], ["Ga", 0.6667, 0.1667, 0.4277], ["Ga", 0.8333, 0.5, 0.4277], ["Ga", 0.0, 0.8333, 0.4277], ["Ga", 1.0, 0.3333, 0.4277], ["N", 0.0, 0.5, 0.4142], ["N", 0.1667, 0.8333, 0.4142], ["N", 0.0, 0.0, 0.4142], ["N", 0.1667, 0.3333, 0.4142], ["N", 0.3333, 0.6667, 0.4142], ["N", 0.3333, 0.1667, 0.4142], ["N", 0.5, 0.5, 0.4142], ["N", 0.6667, 0.8333, 0.4142], ["N", 0.5, 0.0, 0.4142], ["N", 0.6667, 0.3333, 0.4142], ["N", 0.8333, 0.6667, 0.4142], ["N", 0.8333, 0.1667, 0.4142], ["Ga", 0.0, 0.5, 0.3729], ["Ga", 0.1667, 0.8333, 0.3729], ["Ga", 0.0, 0.0, 0.3729], ["Ga", 0.1667, 0.3333, 0.3729], ["Ga", 0.3333, 0.6667, 0.3729], ["Ga", 0.3333, 0.1667, 0.3729], ["Ga", 0.5, 0.5, 0.3729], ["Ga", 0.6667, 0.8333, 0.3729], ["Ga", 0.5, 0.0, 0.3729], ["Ga", 0.6667, 0.3333, 0.3729], ["Ga", 0.8333, 0.6667, 0.3729], ["Ga", 0.8333, 0.1667, 0.3729], ["N", 0.1667, 0.6667, 0.3594], ["N", 0.3333, 1.0, 0.3594], ["N", 0.1667, 0.1667, 0.3594], ["N", 0.3333, 0.5, 0.3594], ["N", 0.5, 0.8333, 0.3594], ["N", 0.5, 0.3333, 0.3594], ["N", 0.6667, 0.6667, 0.3594], ["N", 0.8333, 1.0, 0.3594], ["N", 0.6667, 0.1667, 0.3594], ["N", 0.8333, 0.5, 0.3594], ["N", 0.0, 0.8333, 0.3594], ["N", 1.0, 0.3333, 0.3594], ["H", 0.3333, 1.0, 0.3378], ["H", 0.1667, 0.1667, 0.3378], ["H", 0.3333, 0.5, 0.3378], ["H", 0.5, 0.8333, 0.3378], ["H", 0.6667, 0.6667, 0.3378], ["H", 0.6667, 0.1667, 0.3378], ["H", 0.8333, 0.5, 0.3378], ["H", 0.0, 0.8333, 0.3378], ["H", 1.0, 0.3333, 0.3378], ["Ga", 0.0011, 0.4969, 0.9997], ["Ga", 0.1672, 0.8329, 0.0066], ["Ga", 0.0015, 0.0019, 0.0004], ["Ga", 0.1628, 0.3268, 0.9987], ["Ga", 0.3293, 0.6596, 0.0008], ["Ga", 0.3434, 0.1701, 0.9951], ["Ga", 0.5027, 0.4985, 0.9991], ["Ga", 0.6709, 0.8329, 0.9989], ["Ga", 0.5025, 0.9972, 0.0005], ["Ga", 0.6688, 0.3339, 0.0021], ["Ga", 0.832, 0.6619, 0.0007], ["Ga", 0.8317, 0.1647, 0.0004], ["N", 0.1646, 0.6643, 0.0142], ["N", 0.3354, 0.9999, 0.0128], ["N", 0.1739, 0.1668, 0.0119], ["N", 0.3303, 0.4931, 0.0128], ["N", 0.4985, 0.8269, 0.013], ["N", 0.502, 0.3322, 0.0137], ["N", 0.6691, 0.6665, 0.0138], ["N", 0.834, 0.0006, 0.0141], ["N", 0.667, 0.165, 0.0145], ["N", 0.8381, 0.5, 0.0146], ["N", 0.9996, 0.8332, 0.0134], ["N", 0.9997, 0.3314, 0.0136], ["Ga", 0.1662, 0.6648, 0.0556], ["Ga", 0.3357, 0.0029, 0.0547], ["Ga", 0.169, 0.1677, 0.0536], ["Ga", 0.333, 0.4981, 0.0542], ["Ga", 0.5004, 0.8324, 0.0543], ["Ga", 0.4997, 0.3332, 0.0543], ["Ga", 0.6664, 0.6666, 0.0545], ["Ga", 0.8327, 1.0, 0.0548], ["Ga", 0.6674, 0.1668, 0.0551], ["Ga", 0.8341, 0.5, 0.0552], ["Ga", 0.9981, 0.8334, 0.0553], ["Ga", 1.0, 0.3328, 0.0546], ["N", 0.0, 0.5, 0.0683], ["N", 0.1667, 0.8333, 0.0683], ["N", 0.0, 0.0, 0.0683], ["N", 0.1667, 0.3333, 0.0683], ["N", 0.3333, 0.6667, 0.0683], ["N", 0.3333, 0.1667, 0.0683], ["N", 0.5, 0.5, 0.0683], ["N", 0.6667, 0.8333, 0.0683], ["N", 0.5, 0.0, 0.0683], ["N", 0.6667, 0.3333, 0.0683], ["N", 0.8333, 0.6667, 0.0683], ["N", 0.8333, 0.1667, 0.0683], ["Ga", 0.0, 0.5, 0.1096], ["Ga", 0.1667, 0.8333, 0.1096], ["Ga", 0.0, 0.0, 0.1096], ["Ga", 0.1667, 0.3333, 0.1096], ["Ga", 0.3333, 0.6667, 0.1096], ["Ga", 0.3333, 0.1667, 0.1096], ["Ga", 0.5, 0.5, 0.1096], ["Ga", 0.6667, 0.8333, 0.1096], ["Ga", 0.5, 0.0, 0.1096], ["Ga", 0.6667, 0.3333, 0.1096], ["Ga", 0.8333, 0.6667, 0.1096], ["Ga", 0.8333, 0.1667, 0.1096], ["N", 0.1667, 0.6667, 0.1231], ["N", 0.3333, 1.0, 0.1231], ["N", 0.1667, 0.1667, 0.1231], ["N", 0.3333, 0.5, 0.1231], ["N", 0.5, 0.8333, 0.1231], ["N", 0.5, 0.3333, 0.1231], ["N", 0.6667, 0.6667, 0.1231], ["N", 0.8333, 1.0, 0.1231], ["N", 0.6667, 0.1667, 0.1231], ["N", 0.8333, 0.5, 0.1231], ["N", 0.0, 0.8333, 0.1231], ["N", 1.0, 0.3333, 0.1231], ["Ga", 0.1667, 0.6667, 0.1644], ["Ga", 0.3333, 1.0, 0.1644], ["Ga", 0.1667, 0.1667, 0.1644], ["Ga", 0.3333, 0.5, 0.1644], ["Ga", 0.5, 0.8333, 0.1644], ["Ga", 0.5, 0.3333, 0.1644], ["Ga", 0.6667, 0.6667, 0.1644], ["Ga", 0.8333, 1.0, 0.1644], ["Ga", 0.6667, 0.1667, 0.1644], ["Ga", 0.8333, 0.5, 0.1644], ["Ga", 0.0, 0.8333, 0.1644], ["Ga", 1.0, 0.3333, 0.1644], ["N", 0.0, 0.5, 0.1779], ["N", 0.1667, 0.8333, 0.1779], ["N", 0.0, 0.0, 0.1779], ["N", 0.1667, 0.3333, 0.1779], ["N", 0.3333, 0.6667, 0.1779], ["N", 0.3333, 0.1667, 0.1779], ["N", 0.5, 0.5, 0.1779], ["N", 0.6667, 0.8333, 0.1779], ["N", 0.5, 0.0, 0.1779], ["N", 0.6667, 0.3333, 0.1779], ["N", 0.8333, 0.6667, 0.1779], ["N", 0.8333, 0.1667, 0.1779], ["Ga", 0.0, 0.5, 0.2192], ["Ga", 0.1667, 0.8333, 0.2192], ["Ga", 0.0, 0.0, 0.2192], ["Ga", 0.1667, 0.3333, 0.2192], ["Ga", 0.3333, 0.6667, 0.2192], ["Ga", 0.3333, 0.1667, 0.2192], ["Ga", 0.5, 0.5, 0.2192], ["Ga", 0.6667, 0.8333, 0.2192], ["Ga", 0.5, 0.0, 0.2192], ["Ga", 0.6667, 0.3333, 0.2192], ["Ga", 0.8333, 0.6667, 0.2192], ["Ga", 0.8333, 0.1667, 0.2192], ["N", 0.1667, 0.6667, 0.2327], ["N", 0.3333, 1.0, 0.2327], ["N", 0.1667, 0.1667, 0.2327], ["N", 0.3333, 0.5, 0.2327], ["N", 0.5, 0.8333, 0.2327], ["N", 0.5, 0.3333, 0.2327], ["N", 0.6667, 0.6667, 0.2327], ["N", 0.8333, 1.0, 0.2327], ["N", 0.6667, 0.1667, 0.2327], ["N", 0.8333, 0.5, 0.2327], ["N", 0.0, 0.8333, 0.2327], ["N", 1.0, 0.3333, 0.2327], ["H", 0.3333, 1.0, 0.2543], ["H", 0.1667, 0.1667, 0.2543], ["H", 0.3333, 0.5, 0.2543], ["H", 0.5, 0.8333, 0.2543], ["H", 0.6667, 0.6667, 0.2543], ["H", 0.6667, 0.1667, 0.2543], ["H", 0.8333, 0.5, 0.2543], ["H", 0.0, 0.8333, 0.2543], ["H", 1.0, 0.3333, 0.2543], ["La", 0.671, 0.6691, 0.6633], ["O", 0.9654, 0.5794, 0.8642], ["Al", 0.9227, 0.8422, 0.8542], ["O", 0.4888, 0.5574, 0.8141], ["La", 0.2471, 0.0094, 0.8161], ["Al", 0.9636, 0.637, 0.6475], ["O", 0.3165, 0.2543, 0.7131], ["O", 0.8337, 0.1594, 0.6326], ["O", 0.3765, 0.2907, 0.7881], ["O", 0.3577, 0.1928, 0.6273], ["O", 0.6632, 0.6814, 0.774], ["O", 0.0859, 0.613, 0.8044], ["O", 0.4255, 0.9727, 0.72], ["Al", 0.3485, 0.1001, 0.7139], ["O", 0.1662, 0.3753, 0.6277], ["O", 0.1909, 0.3087, 0.7504], ["Al", 0.011, 0.0933, 0.8796], ["O", 0.9622, 0.7386, 0.6806], ["O", 0.4337, 0.777, 0.8897], ["Al", 0.0881, 0.336, 0.7735], ["O", 0.7268, 0.0291, 0.7302], ["Al", 0.4464, 0.1873, 0.9238], ["O", 0.5249, 0.1522, 0.8155], ["Al", 0.3709, 0.8095, 0.8591], ["O", 0.1854, 0.4036, 0.8061], ["Al", 0.5326, 0.9962, 0.8106], ["O", 0.5178, 0.992, 0.6294], ["O", 0.8225, 0.6476, 0.6313], ["La", 0.482, 0.7988, 0.9355], ["O", 0.2473, 0.6442, 0.8439], ["O", 0.8847, 0.9866, 0.8532], ["O", 0.6051, 0.1881, 0.9183], ["La", 0.8807, 0.9857, 0.8024], ["O", 0.1178, 0.1298, 0.8129], ["O", 0.1523, 0.9128, 0.7731], ["O", 0.4659, 0.3499, 0.9084], ["O", 0.7362, 0.2708, 0.7564], ["O", 0.928, 0.0671, 0.9128], ["O", 0.1282, 0.2689, 0.8753], ["O", 0.606, 0.9614, 0.6779], ["O", 0.1699, 0.6586, 0.7033], ["O", 0.9777, 0.3008, 0.6737], ["O", 0.906, 0.9571, 0.6905], ["Al", 0.1914, 0.9176, 0.8904], ["Al", 0.672, 0.1696, 0.9489], ["O", 0.3062, 0.474, 0.9241], ["O", 0.7678, 0.7529, 0.8283], ["Al", 0.0395, 0.8792, 0.7459], ["O", 0.1573, 0.9638, 0.7168], ["O", 0.9069, 0.9193, 0.7498], ["Al", 0.9689, 0.1434, 0.9462], ["O", 0.6811, 0.8329, 0.9608], ["La", 0.1439, 0.4276, 0.7101], ["Al", 0.0337, 0.594, 0.8996], ["Al", 0.8689, 0.3554, 0.6551], ["O", 0.114, 0.4948, 0.9064], ["Al", 0.5706, 0.2678, 0.6689], ["La", 0.838, 0.8088, 0.9308], ["O", 0.2913, 0.6368, 0.9627], ["Al", 0.2027, 0.116, 0.6446], ["O", 0.9901, 0.6967, 0.7387], ["Al", 0.6664, 0.6075, 0.8082], ["O", 0.8529, 0.5155, 0.912], ["O", 0.5223, 0.5008, 0.9622], ["O", 0.4599, 0.4992, 0.7474], ["O", 0.7085, 0.4874, 0.7364], ["Al", 0.4693, 0.5968, 0.7788], ["Al", 0.474, 0.4931, 0.9279], ["La", 0.8875, 0.5054, 0.7738], ["Al", 0.3626, 0.3486, 0.6822], ["O", 0.4813, 0.531, 0.6297], ["O", 0.3467, 0.6503, 0.7796], ["Al", 0.2287, 0.4331, 0.8896], ["O", 0.6679, 0.0092, 0.7893], ["O", 0.9876, 0.0097, 0.9625], ["Al", 0.3543, 0.3083, 0.7497], ["Al", 0.0408, 0.921, 0.6864], ["O", 0.1902, 0.2339, 0.6675], ["Al", 0.0373, 0.224, 0.6482], ["O", 0.9244, 0.1925, 0.7777], ["O", 0.3883, 0.4894, 0.8709], ["O", 0.903, 0.4985, 0.679], ["O", 0.1142, 0.765, 0.9105], ["O", 0.7194, 0.3386, 0.9646], ["La", 0.3253, 0.8707, 0.6624], ["Al", 0.0933, 0.6929, 0.8389], ["La", 0.2705, 0.7981, 0.7547], ["O", 0.0584, 0.4586, 0.7544], ["Al", 0.8021, 0.9154, 0.7209], ["O", 0.6574, 0.2335, 0.7004], ["O", 0.412, 0.1199, 0.6783], ["Al", 0.46, 0.3762, 0.8714], ["O", 0.9664, 0.4871, 0.6297], ["O", 0.6791, 0.4574, 0.8025], ["O", 0.0085, 0.4997, 0.9596], ["O", 0.3829, 0.1718, 0.9587], ["O", 0.0393, 0.0817, 0.6284], ["O", 0.8248, 0.7241, 0.8818], ["Al", 0.7595, 0.1289, 0.7628], ["Al", 0.9989, 0.6359, 0.7039], ["Al", 0.2306, 0.5832, 0.8092], ["O", 0.6904, 0.3069, 0.6402], ["O", 0.5248, 0.8938, 0.8397], ["O", 0.3873, 0.2797, 0.8394], ["O", 0.5425, 0.4089, 0.6762], ["O", 0.4584, 0.2121, 0.7432], ["O", 0.6829, 0.8523, 0.6313], ["Al", 0.2635, 0.2989, 0.8161], ["O", 0.6808, 0.7318, 0.7144], ["Al", 0.3244, 0.5206, 0.642], ["O", 0.3643, 0.8982, 0.7959], ["Al", 0.1648, 0.4839, 0.9436], ["La", 0.5866, 0.7128, 0.8645], ["Al", 0.6434, 0.6021, 0.7397], ["Al", 0.8499, 0.496, 0.949], ["Al", 0.6346, 0.3059, 0.733], ["O", 0.3322, 0.0643, 0.9009], ["O", 0.3463, 0.5023, 0.6788], ["O", 0.8531, 0.6464, 0.9625], ["O", 0.24, 0.8572, 0.8582], ["Al", 0.6025, 0.0483, 0.7076], ["O", 0.6372, 0.4704, 0.8619], ["O", 0.8248, 0.1598, 0.96], ["Al", 0.5189, 0.3043, 0.8114], ["O", 0.5935, 0.6644, 0.9137], ["O", 0.1088, 0.3112, 0.9596], ["O", 0.0225, 0.8035, 0.8297], ["Al", 0.7977, 0.5528, 0.8784], ["O", 0.0699, 0.9652, 0.8776], ["O", 0.1256, 0.762, 0.6306], ["O", 0.3313, 0.6753, 0.6318], ["O", 0.1628, 0.9647, 0.6606], ["Al", 0.6694, 0.9965, 0.6437], ["O", 0.5379, 0.0083, 0.9629]]}, "definitions": "The barrier for holes is the channel's valence edge less the insulator's, and that for electrons is the insulator's conduction edge less the channel's. By our own rule, the glass's valence edge passes over one filled level for every 20 anions, which in oxides usually puts it 0.2 to 0.7 eV under the highest, and with nitrogen can put it further. Its conduction edge passes over up to as many empty levels that are spread over fewer than ten atoms.", "run_times": ["r²SCAN and HSE06 on the channel's crystal (4 atoms): 11 s on 16 vCPUs (Intel Xeon).", "melt, quench and vibrations of the glass with PET-MAD, 6 runs (115 atoms): 1,783 to 2,730 s each on 4 vCPUs (AMD EPYC).", "r²SCAN relaxation of the glass in the DFT code, 6 runs (115 atoms): 101 to 402 s each on 16 vCPUs (AMD EPYC, Intel Xeon).", "levels of the glass in the DFT code, once with HSE06 and twice with dielectric-dependent PBE0, 6 runs (115 atoms): 206 to 384 s each on 16 vCPUs (AMD EPYC, Intel Xeon).", "melt and quench of the insulator on the channel with PET-MAD, 10 runs (302 atoms): 1,534 to 2,166 s each on 16 vCPUs (AMD EPYC, Intel Xeon).", "r²SCAN relaxation of the stack in the DFT code, 10 runs (392 atoms): 335 to 728 s each on 16 vCPUs (AMD EPYC, Intel Xeon)."]}